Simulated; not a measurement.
{"formula": "Na2ZnSi3O8", "space_group": "P2_1", "property": "electric field gradients and quadrupole couplings", "method": {"name": "r²SCAN", "program": "dft", "known_error": "In our tests on 74 crystals, 83 quadrupole couplings of various elements lay typically 10% from the measured ones, and within 25% four times in five, though small ones can be far off."}, "notes": ["The gradients are for atoms at rest. Vzz is the tensor's principal value of largest size. A coupling is the size of eQVzz/h, for the isotope's tabulated quadrupole moment Q (Stone, IAEA, INDC(NDS)-0833, 2021). A site's number counts its element's sites in the structure's order.", "The remaining notes are on the crystal's structure and ground state.", "The gap in r²SCAN is typically 20 to 30% too narrow, by our tests."], "caution": "Some of these results are doubtful; see the notes after them.", "values": {"sites": {"Na1": {"Vzz_1e21_V_per_m2": 1.35, "asymmetry": 0.46, "Vzz_axis": "at 79° to its shortest bond (to O)", "isotope": "23Na", "quadrupole_coupling_size_MHz": 3.4, "highest_NQR_line_MHz": 1.76}, "Na2": {"Vzz_1e21_V_per_m2": 0.75, "asymmetry": 0.99, "isotope": "23Na", "quadrupole_coupling_size_MHz": 1.88, "highest_NQR_line_MHz": 1.08}, "Zn": {"Vzz_1e21_V_per_m2": 4.68, "asymmetry": 0.31, "isotope": "67Zn", "quadrupole_coupling_size_MHz": 13.8, "highest_NQR_line_MHz": 4.07}, "Si1": {"Vzz_1e21_V_per_m2": -2.7, "asymmetry": 0.19}, "Si2": {"Vzz_1e21_V_per_m2": -3.18, "asymmetry": 0.28}, "Si3": {"Vzz_1e21_V_per_m2": -3.53, "asymmetry": 0.85}, "O1": {"Vzz_1e21_V_per_m2": 7.91, "asymmetry": 0.42, "isotope": "17O", "quadrupole_coupling_size_MHz": 4.9, "highest_NQR_line_MHz": 1.42}, "O2": {"Vzz_1e21_V_per_m2": 7.6, "asymmetry": 0.43, "isotope": "17O", "quadrupole_coupling_size_MHz": 4.7, "highest_NQR_line_MHz": 1.37}, "O3": {"Vzz_1e21_V_per_m2": 7.67, "asymmetry": 0.54, "isotope": "17O", "quadrupole_coupling_size_MHz": 4.75, "highest_NQR_line_MHz": 1.36}, "O4": {"Vzz_1e21_V_per_m2": 6.14, "asymmetry": 0.06, "isotope": "17O", "quadrupole_coupling_size_MHz": 3.8, "highest_NQR_line_MHz": 1.14}, "O5": {"Vzz_1e21_V_per_m2": 5.08, "asymmetry": 0.72, "isotope": "17O", "quadrupole_coupling_size_MHz": 3.15, "highest_NQR_line_MHz": 0.872}, "O6": {"Vzz_1e21_V_per_m2": 5.22, "asymmetry": 0.78, "isotope": "17O", "quadrupole_coupling_size_MHz": 3.23, "highest_NQR_line_MHz": 0.886}, "O7": {"Vzz_1e21_V_per_m2": 5.45, "asymmetry": 0.57, "isotope": "17O", "quadrupole_coupling_size_MHz": 3.37, "highest_NQR_line_MHz": 0.959}, "O8": {"Vzz_1e21_V_per_m2": 8.24, "asymmetry": 0.24, "isotope": "17O", "quadrupole_coupling_size_MHz": 5.1, "highest_NQR_line_MHz": 1.51}}}, "structure": {"cell": {"a": 6.39, "b": 8.585, "c": 6.645, "beta": 103.78}, "sites": [["Na", "2a", 0.0895, 0, 0.4703], ["Na", "2a", 0.3309, 0.4392, 0.2181], ["Zn", "2a", 0.4662, 0.6284, 0.6056], ["Si", "2a", 0.0898, 0.1351, 0.9877], ["Si", "2a", 0.2528, 0.8174, 0.8956], ["Si", "2a", 0.3512, 0.3004, 0.7329], ["O", "2a", 0.0788, 0.9603, 0.8857], ["O", "2a", 0.1311, 0.2592, 0.8143], ["O", "2a", 0.1579, 0.6646, 0.9921], ["O", "2a", 0.2499, 0.1509, 0.2082], ["O", "2a", 0.2852, 0.7932, 0.6677], ["O", "2a", 0.2918, 0.4407, 0.5695], ["O", "2a", 0.4348, 0.1433, 0.6493], ["O", "2a", 0.4785, 0.8652, 0.0553]], "relaxed_in": "r²SCAN", "starting_structure": "a measured one from the Crystallography Open Database"}, "ground_state": {"method": "r²SCAN", "program": "dft", "energy_above_hull_meV_per_atom": 0, "magnetic_order": "none"}, "notes_on_the_results": {"notes": ["Where the asymmetry is near 1, Vzz's sign and axis say little."]}, "run_times": {"this_property": ["r²SCAN single point with electric field gradients (28 atoms, 120 k-points): 13 s on 16 vCPUs (AMD EPYC)."]}}